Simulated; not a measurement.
{"formula": "Ca8N4Se", "space_group": "F-43m", "property": "electronic permittivity and Born charges", "method": {"name": "HSE06 perturbation theory, with the ions held, on the structure from r²SCAN", "program": "dft", "known_error": "In our tests of HSE06 on 19 crystals without moments, the electronic permittivity was typically 2% from the measured one, and at worst 35% too low."}, "notes": ["The indices and the reflectance, at normal incidence, hold well below the gap and above the vibrations, and the polarisability is by Clausius and Mossotti's relation.", "Tensors have x along a and y in the plane of a and b, and a Born tensor is that of the atom at its site's listed position, with a row for each direction of the field. An element's sites are numbered in the structure's order.", "The structure's stability wasn't tested in HSE06."], "caution": "Some of these results are doubtful; see the notes after them.", "values": {"electronic_permittivity": 7.17, "refractive_index": 2.68, "principal_refractive_indices": [2.677, 2.677, 2.677], "birefringence": 0.0, "reflectance_below_the_gap": 0.208, "electronic_polarisability_Å3_per_formula_unit": 48.1, "electronic_permittivity_tensor": [[7.17, 0, 0], [0, 7.17, 0], [0, 0, 7.17]], "born_charges_e": [{"site": "Ca1", "mean": 2.36, "tensor": [[2.36, -0.22, -0.22], [-0.22, 2.36, -0.22], [-0.22, -0.22, 2.36]]}, {"site": "Ca2", "mean": 1.6, "tensor": [[1.6, 0.28, 0.28], [0.28, 1.6, 0.28], [0.28, 0.28, 1.6]]}, {"site": "N", "mean": -3.25, "tensor": [[-3.25, 0.07, 0.07], [0.07, -3.25, 0.07], [0.07, 0.07, -3.25]]}, {"site": "Se", "mean": -2.87}]}, "structure": {"cell": {"a": 10.618}, "sites": [["Ca", "16e", 0.1467, 0.1467, 0.1467], ["Ca", "16e", 0.6078, 0.6078, 0.6078], ["N", "16e", 0.3759, 0.3759, 0.3759], ["Se", "4a", 0, 0, 0]], "relaxed_in": "r²SCAN", "starting_structure": "a calculated one from the Alexandria database"}, "ground_state": {"method": "r²SCAN", "program": "dft", "energy_above_hull_meV_per_atom": 82, "magnetic_order": "none"}, "notes_on_the_results": {"notes": ["Where the gap without exact exchange is narrow or closed, as it is here, HSE06's electronic permittivity can be far off.", "The remaining notes are on the crystal's structure and ground state.", "At its size, the gap in r²SCAN is typically 20 to 40% too narrow, by our tests, and can be under half the real one."]}, "run_times": {"this_property": ["HSE06 single point (13 atoms, 3×3×3 k-mesh): 16 s on 16 vCPUs (Intel Xeon).", "HSE06 DFPT permittivity and Born charges with their ground state (13 atoms, 3×3×3 k-mesh, further k-points of its own for the field's response): 78 s on 32 vCPUs (Intel Xeon).", "Together these used 46 vCPU-minutes."]}}